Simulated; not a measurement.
{"material": "amorphous SiO₂/largely crystalline HfO₂ with an oxide layer of Mg", "family": "dipole layers between amorphous silica and largely crystalline hafnia", "design": {"dopant": "Mg", "codopant": null, "share": 50}, "added_cations_1e14_per_cm2": {"Mg": 7.26}, "method": "Learned potentials made this structure. NEP89 quenched the two films, and PET-MAD relaxed them, and then, with every mass set to 25 u, melted the middle of the stack at 5000 K, held it at 3200 K for 4.5 ps, cooled it to 1400 K in 9 ps and then to 100 K, and relaxed it. r²SCAN at 500 eV (PAW, Γ point, dipole correction) then relaxed it for up to 12 steps, towards 0.12 eV/Å. Atoms tagged 0 stayed where the potentials put them, and those tagged 2 moved as one body. A threshold shift is the vacuum step of a blank, which is the same stack with a layer of HfO₂, less this stack's.", "check_against_measurements": "This method missed its check: for six elements, differences between mean shifts were 0.32 V off, where 0.25 was allowed and predicting no change gives 0.44. That supports a large change's direction, and not its size. The other quantities are unchecked.", "limits": "There is no silicon channel, gate metal or fixed charge, and the layer was put at the interface by hand. The potentials have no explicit long-range electrostatics. PET-MAD's energies favour large dipoles more than r²SCAN's do, so it probably exaggerates differences between layers. The slab's free faces can set its gap.", "note": "This is one small glass. Its step scatters by about 0.8 V from glass to glass, so only the mean of many is a prediction. A state's shares are as the DFT code divides it among the atoms, and another division would give other shares.", "caution": "Some of these results are doubtful; see the notes after them.", "zero_of_the_shifts": "The blank only adds HfO₂ to HfO₂, which should shift nothing, yet its vacuum step lies 0.26 ± 0.05 V from that of the stack with no layer, for an unknown cause. So the zero of these shifts is unsure by about that much, and those from the blank were mostly more negative than the measured ones.", "threshold_shift_of_all_cells_V": {"mean": -0.404, "standard_error": 0.085, "cells": 128, "mean_from_the_stack_with_no_layer": -0.139}, "r2SCAN": {"vacuum_step_hafnia_less_silica_eV": -2.807, "slab_gap_eV": 2.863, "highest_filled_state_shares": {"O": 0.95, "Si": 0.04, "Hf": 0.0, "Mg": 0.02}, "lowest_empty_state_shares": {"O": 0.4, "Si": 0.0, "Hf": 0.59, "Mg": 0.01}, "threshold_shift_V": 1.222, "largest_force_left_eV_per_angstrom": 0.062, "dopants": {"Mg": {"effective_coordination_number": 3.87, "oxygen_bond_angstrom": 2.012, "share_of_its_oxygens_on_Si": 0.64, "share_of_its_oxygens_on_Hf": 0.54}}, "Si_O_Si_bridges": 40, "oxygens_on_one_Si": 17, "O_O_bonds": 0}, "structure_from_the_learned_potentials": {"cell_angstrom": [10.5, 10.5, 28.0], "elements": "O O Si O O O O Si O O O Si O O O Si O Si Si O O O O O O O Si O Si Si O O O Si O O Si O Si O Si O O O O Si O O Si O Si O O O O Si O O Si O O Si Si O O Si Si O Si Si O O O Hf O Hf O Hf Hf Hf Hf Hf O O O O O Hf O O O O O O O Hf O Hf O Hf O Hf O O Hf O Hf O Hf O O O Hf O O O O Hf O O O O O Hf O Hf Hf O O O Hf O Hf O O O O Hf O Hf O O O O O Mg O O Mg Mg Mg O O Mg Mg O Mg O Mg O", "tags": "0111011001111001111101001101100101010000011001100000110001111011000011011112221212222212111212112221222111221211112221221212112112111111222221211111111111111111", "positions_angstrom": [[8.967, 6.445, 8.298], [5.95, 1.06, 11.245], [10.38, 2.504, 14.132], [5.075, 7.016, 9.585], [9.405, 0.626, 8.184], [9.352, 1.431, 14.777], [9.933, 3.324, 12.778], [9.169, 3.607, 6.429], [5.308, 5.463, 5.47], [3.625, 3.839, 15.38], [1.195, 1.646, 13.631], [9.239, 6.823, 15.08], [3.864, 8.962, 12.631], [7.286, 8.563, 8.062], [1.901, 3.538, 7.711], [1.078, 0.002, 13.004], [8.194, 10.35, 10.549], [2.017, 4.298, 9.165], [8.474, 1.11, 9.453], [3.022, 9.479, 9.906], [4.008, 9.13, 7.551], [3.555, 4.887, 9.371], [6.119, 5.39, 7.903], [0.86, 5.498, 8.971], [5.94, 8.948, 11.074], [7.09, 10.096, 13.057], [3.455, 10.267, 8.546], [7.525, 3.976, 12.397], [2.846, 9.505, 11.494], [6.698, 5.622, 6.351], [3.082, 10.198, 5.389], [8.928, 2.255, 10.55], [2.336, 0.606, 7.722], [6.814, 10.228, 11.446], [7.866, 4.524, 6.004], [1.517, 9.656, 14.325], [9.377, 0.523, 6.557], [7.292, 7.122, 5.995], [1.704, 3.716, 6.108], [3.676, 7.601, 5.255], [1.979, 0.696, 6.128], [2.373, 0.547, 11.961], [5.794, 6.328, 11.938], [3.804, 6.419, 7.435], [4.608, 0.813, 9.069], [4.083, 4.703, 14.087], [7.044, 1.535, 8.858], [8.884, 2.026, 6.105], [8.414, 7.812, 8.972], [9.402, 3.874, 8.014], [4.685, 5.792, 8.626], [0.396, 0.261, 5.98], [1.724, 3.334, 10.39], [0.39, 3.53, 15.293], [2.661, 4.949, 5.545], [9.754, 5.168, 8.919], [0.123, 4.007, 5.747], [9.277, 4.8, 10.486], [7.266, 4.522, 13.977], [3.126, 6.05, 14.219], [7.669, 7.298, 10.335], [7.172, 8.71, 6.428], [8.93, 3.589, 11.498], [5.461, 3.295, 10.086], [8.358, 9.813, 6.059], [4.127, 9.036, 5.934], [3.829, 6.07, 5.852], [2.122, 2.226, 5.552], [6.108, 7.342, 10.78], [5.696, 1.783, 9.768], [5.762, 9.239, 5.762], [9.731, 8.595, 9.365], [0.31, 6.635, 15.419], [7.198, 3.405, 17.086], [9.134, 8.206, 14.265], [3.826, 9.425, 21.21], [0.325, 5.544, 22.69], [2.073, 1.589, 22.313], [3.725, 8.385, 17.336], [7.322, 4.181, 21.22], [5.585, 5.976, 18.654], [2.075, 6.841, 22.318], [9.064, 5.592, 20.738], [7.326, 7.989, 22.745], [9.062, 0.341, 20.727], [0.324, 7.987, 22.741], [3.926, 9.751, 18.852], [0.324, 4.178, 21.215], [7.346, 9.99, 18.786], [9.967, 10.354, 12.708], [5.569, 4.698, 17.126], [5.577, 8.311, 20.929], [1.915, 4.325, 17.271], [2.073, 5.59, 20.735], [0.208, 4.435, 19.107], [0.412, 8.26, 17.177], [7.322, 2.736, 22.742], [7.324, 9.427, 21.21], [9.071, 3.065, 20.926], [8.97, 5.824, 18.663], [9.073, 8.311, 20.926], [0.323, 9.426, 21.212], [7.319, 0.294, 22.684], [3.684, 1.899, 19.021], [8.606, 10.104, 14.426], [0.244, 6.933, 18.63], [9.07, 1.59, 22.312], [5.572, 3.064, 20.929], [2.246, 0.632, 18.572], [5.576, 5.593, 20.736], [2.687, 1.6, 16.76], [3.8, 6.988, 18.901], [0.065, 3.288, 17.372], [5.724, 2.07, 17.393], [3.826, 0.291, 22.683], [2.076, 3.062, 20.923], [0.324, 2.734, 22.736], [9.269, 0.407, 18.573], [5.571, 0.342, 20.725], [3.825, 7.986, 22.74], [7.312, 4.462, 19.059], [2.074, 8.312, 20.926], [7.394, 7.088, 18.849], [5.576, 6.84, 22.323], [5.597, 7.625, 17.186], [3.926, 3.178, 17.355], [5.572, 1.587, 22.313], [0.292, 9.578, 19.042], [0.481, 1.653, 18.517], [0.316, 0.294, 22.683], [7.357, 8.592, 17.283], [8.693, 2.09, 17.647], [2.112, 5.773, 18.665], [9.328, 9.7, 16.857], [6.943, 9.512, 15.538], [1.942, 9.607, 17.101], [7.321, 5.544, 22.7], [9.073, 6.842, 22.322], [3.821, 2.734, 22.742], [3.824, 4.178, 21.217], [2.071, 0.339, 20.73], [9.034, 4.586, 17.097], [3.824, 5.544, 22.692], [3.824, 4.506, 19.039], [7.426, 3.396, 15.113], [2.751, 8.016, 13.991], [8.328, 5.717, 14.342], [3.818, 3.867, 12.712], [5.361, 0.797, 18.852], [10.011, 9.125, 11.107], [2.612, 0.152, 15.515], [3.984, 9.12, 15.404], [5.709, 4.975, 14.067], [5.405, 4.452, 11.588], [2.453, 2.624, 11.971], [1.357, 8.911, 11.9], [5.46, 9.263, 14.074], [2.207, 7.071, 16.98], [1.759, 5.201, 15.45], [8.761, 7.181, 16.672]]}, "structure_after_r2SCAN": {"cell_angstrom": [10.5, 10.5, 28.0], "elements": "O O Si O O O O Si O O O Si O O O Si O Si Si O O O O O O O Si O Si Si O O O Si O O Si O Si O Si O O O O Si O O Si O Si O O O O Si O O Si O O Si Si O O Si Si O Si Si O O O Hf O Hf O Hf Hf Hf Hf Hf O O O O O Hf O O O O O O O Hf O Hf O Hf O Hf O O Hf O Hf O Hf O O O Hf O O O O Hf O O O O O Hf O Hf Hf O O O Hf O Hf O O O O Hf O Hf O O O O O Mg O O Mg Mg Mg O O Mg Mg O Mg O Mg O", "tags": "0111011001111001111101001101100101010000011001100000110001111011000011011112221212222212111212112221222111221211112221221212112112111111222221211111111111111111", "positions_angstrom": [[8.967, 6.445, 8.298], [5.959, 1.15, 11.19], [10.322, 2.464, 14.006], [5.09, 6.993, 9.606], [9.405, 0.626, 8.184], [9.347, 1.409, 14.75], [9.811, 3.303, 12.712], [9.169, 3.607, 6.429], [5.308, 5.463, 5.47], [3.541, 3.772, 15.191], [1.136, 1.624, 13.491], [9.198, 6.798, 14.861], [3.783, 8.818, 12.533], [7.286, 8.563, 8.062], [1.901, 3.538, 7.711], [1.024, -0.038, 12.903], [8.154, 10.364, 10.5], [2.009, 4.3, 9.157], [8.442, 1.113, 9.398], [2.986, 9.45, 9.862], [4.008, 9.13, 7.551], [3.538, 4.916, 9.396], [6.119, 5.39, 7.903], [0.86, 5.498, 8.971], [5.889, 9.005, 11.04], [7.05, 10.144, 12.991], [3.455, 10.267, 8.546], [7.422, 3.98, 12.248], [2.796, 9.462, 11.434], [6.698, 5.622, 6.351], [3.082, 10.198, 5.389], [8.882, 2.265, 10.476], [2.336, 0.606, 7.722], [6.775, 10.292, 11.39], [7.866, 4.524, 6.004], [1.414, 9.608, 14.246], [9.377, 0.523, 6.557], [7.292, 7.122, 5.995], [1.704, 3.716, 6.108], [3.676, 7.601, 5.255], [1.979, 0.696, 6.128], [2.424, 0.503, 11.961], [5.812, 6.402, 11.97], [3.804, 6.419, 7.435], [4.608, 0.813, 9.069], [4.045, 4.675, 13.944], [7.026, 1.528, 8.777], [8.884, 2.026, 6.105], [8.414, 7.812, 8.972], [9.402, 3.874, 8.014], [4.685, 5.792, 8.626], [0.396, 0.261, 5.98], [1.699, 3.328, 10.371], [0.362, 3.514, 15.128], [2.661, 4.949, 5.545], [9.754, 5.168, 8.919], [0.123, 4.007, 5.747], [9.258, 4.822, 10.47], [7.192, 4.507, 13.819], [3.073, 6.003, 14.074], [7.679, 7.366, 10.367], [7.172, 8.71, 6.428], [8.852, 3.587, 11.416], [5.479, 3.349, 9.951], [8.358, 9.813, 6.059], [4.127, 9.036, 5.934], [3.829, 6.07, 5.852], [2.122, 2.226, 5.552], [6.109, 7.396, 10.784], [5.696, 1.826, 9.69], [5.762, 9.239, 5.762], [9.735, 8.605, 9.323], [0.274, 6.605, 15.18], [7.133, 3.347, 16.871], [9.075, 8.184, 14.056], [3.762, 9.386, 20.972], [0.261, 5.505, 22.452], [2.01, 1.55, 22.076], [3.681, 8.342, 17.144], [7.258, 4.142, 20.982], [5.524, 5.923, 18.424], [2.011, 6.802, 22.08], [9.001, 5.552, 20.5], [7.263, 7.95, 22.507], [8.998, 0.301, 20.489], [0.26, 7.948, 22.503], [3.879, 9.712, 18.653], [0.26, 4.139, 20.978], [7.293, 9.923, 18.587], [9.897, 10.383, 12.642], [5.508, 4.638, 16.908], [5.513, 8.272, 20.691], [1.851, 4.285, 17.079], [2.009, 5.551, 20.497], [0.131, 4.384, 18.881], [0.375, 8.225, 16.934], [7.258, 2.697, 22.505], [7.26, 9.388, 20.972], [9.007, 3.026, 20.688], [8.916, 5.774, 18.423], [9.009, 8.272, 20.688], [0.259, 9.387, 20.974], [7.255, 0.255, 22.446], [3.629, 1.861, 18.819], [8.576, 10.088, 14.343], [0.187, 6.882, 18.373], [9.006, 1.551, 22.074], [5.508, 3.025, 20.691], [2.194, 0.596, 18.35], [5.512, 5.554, 20.499], [2.636, 1.557, 16.554], [3.735, 6.941, 18.694], [-0.01, 3.232, 17.167], [5.662, 2.006, 17.155], [3.762, 0.252, 22.445], [2.012, 3.022, 20.686], [0.26, 2.695, 22.498], [9.204, 0.353, 18.342], [5.507, 0.302, 20.487], [3.761, 7.946, 22.503], [7.25, 4.41, 18.829], [2.01, 8.272, 20.688], [7.339, 7.023, 18.641], [5.512, 6.801, 22.085], [5.538, 7.541, 16.984], [3.871, 3.133, 17.147], [5.508, 1.548, 22.075], [0.213, 9.514, 18.811], [0.42, 1.585, 18.279], [0.252, 0.254, 22.445], [7.297, 8.515, 17.089], [8.612, 2.061, 17.504], [2.049, 5.745, 18.431], [9.263, 9.671, 16.609], [6.865, 9.403, 15.375], [1.908, 9.565, 16.92], [7.257, 5.505, 22.462], [9.009, 6.802, 22.084], [3.757, 2.694, 22.505], [3.76, 4.138, 20.979], [2.007, 0.299, 20.492], [8.97, 4.538, 16.863], [3.76, 5.504, 22.454], [3.77, 4.468, 18.816], [7.381, 3.34, 14.91], [2.648, 7.94, 13.897], [8.272, 5.687, 14.165], [3.827, 3.854, 12.561], [5.301, 0.748, 18.619], [9.888, 9.135, 11.072], [2.615, 0.111, 15.32], [3.952, 9.075, 15.238], [5.654, 4.974, 14.012], [5.336, 4.54, 11.425], [2.472, 2.564, 11.89], [1.26, 8.966, 11.816], [5.424, 9.116, 13.876], [2.158, 7.044, 16.752], [1.686, 5.116, 15.232], [8.725, 7.139, 16.46]]}, "notes_on_the_results": {"known_limit": "The melt's height was fixed by an assumed volume for each oxide, mostly near its crystal's, so the added thickness largely repeats that input, and says little about which volumes suit a glass. Also, the blank's own HfO₂ opens about two Si–O–Si bridges a cell, and leaves about four more oxygens on one Si, so a gain in bridges against the blank needn't mean that a layer makes any. "}, "run_times": ["melt and quench of 2 cells with the learned potential PET-MAD, 64 runs (160 atoms): 1,959 to 4,689 s each on 4 vCPUs (AMD EPYC, Intel Xeon).", "r²SCAN relaxation, 128 runs (160 atoms): 95 to 532 s each on 16 vCPUs (AMD EPYC, Intel Xeon).", "HSE06 single point, 4 runs (160 atoms): 400 to 609 s each on 16 vCPUs (AMD EPYC, Intel Xeon)."]}